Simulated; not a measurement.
{"subject": "Segregation of Th to the coincidence interface of Ir(111) with two sheets of graphene", "series": ["Guests at the coincidence interface of Ir(111) with two sheets of graphene, in which the guest changes", "Th at the interfaces of Ir (fcc), in which the other material or the faces that meet changes"], "method": "Plane-wave PAW r²SCAN+rVV10, at a cutoff of 570 eV, with no spin–orbit coupling, zero-point energy or entropy. The periodic cell has 142 sites and one guest for every 0.83 nm² of the interface, 9.8 Å from its images. Its size is fixed, and its second interface, whose atoms are held, is 14.4 Å away across the Ir. The learned potential PET-MAD proposed forms at the interface from 25 starts. r²SCAN+rVV10 relaxed 7 of those forms, mostly the likeliest to be lowest. The perfect crystal, in a cell of 108 sites, was searched likewise. The starts had the guest both on sites and in holes, and an atom that it replaces goes to the perfect crystal. A guest beside a vacancy wasn't tried, and a large one may lie lower there. Nor was it tried on the sites of the C or inside that, where it may lie lower. Relaxations ran to 0.015 eV/Å, looser than the program's default, on 6 k-points with a Gaussian smearing of 0.25 eV. Each energy is a single point on 36 k-points, at a smearing of 0.15 eV, with a search for lower electronic states, extrapolated to no smearing. In those the program solves a few k-points and interpolates to the rest, which isn't its default, and the search's trials take a coarser mesh. The other cells' meshes are about as dense. The other methods are such single points on r²SCAN+rVV10's lowest structures, scaled to their own volume of Ir: rev-vdW-DF2 (390 eV, lengths × 1.0068) and RPBE+D4 (390 eV, lengths × 0.9969). Neighbours are an element's atoms up to 1.25 times as far as its nearest. A segregation energy is a form's energy less that of the guest's lowest form in the perfect crystal, so a negative one means that the interface binds it. Whether the guest would dissolve or precipitate isn't tested.", "known_errors": "In our tests on 6 cases at interfaces, twice the area moved the lowest segregation energy by 0.04 eV on average (8% of the mean size, and at most 0.11 eV), and the change in the work of separation by 0.07 eV on average (8% of the mean size, and at most 0.18 eV). Harder searches on other potentials found a form over 0.05 eV lower, in the bulk or at the interface, in none of 20 random cases, and on the faces in 4 of 20. None of those tests had a compound wire or SiO2. ", "lab_check": "Too few measurements could be compared to pass or fail our segregation energies at interfaces. Against the only one, a loosely measured enthalpy at Al's interface with Al₂O₃, r²SCAN bound the guest too weakly, by 57% of the measured size.", "clean_interface": {"method": "r²SCAN+rVV10", "surface_cells_of_wire_and_partner": [13, 16], "angle_between_their_shortest_lattice_vectors_deg": 13.9, "wire_strain_percent": 0, "partner_principal_strains_percent": [-0.5, -0.5], "wire_thickness_A": 14.4, "partner_thickness_A": 6.8, "wire_atoms_in_a_full_layer": 13, "wire_atoms_added_at_the_interface": 0, "wires_outer_layers": [{"atoms": 13, "spacing_from_the_partners_first_layer_A": 3.46}], "pairs_across_the_interface": {"Ir-C": {"shortest_A": 3.44}}, "work_of_separation_J_m2": 0.58, "work_of_parting_one_layer_within_the_wire_J_m2": 6.01, "found_by": "learned potentials' searches over translations and the number of the wire's atoms, with the lowest forms relaxed in r²SCAN+rVV10. The orientation and termination were chosen, and the interface was kept sharp."}, "doubts": ["Some of these results are doubtful; see the notes after them."], "in_the_perfect_crystal": [{"form": "in place of Ir", "r²SCAN+rVV10": {"site_without_the_guest": {"neighbours": "12 Ir at a mean 2.71 Å", "Voronoi_volume_A3": 14.1}, "guest_to_neighbours_A": {"Ir": [2.8, 2.8, 2.8, 2.8, 2.8, 2.8, 2.8, 2.8, 2.8, 2.8, 2.8, 2.8]}, "guest_Voronoi_volume_A3": 15.5, "largest_move_of_the_host_A": 0.09, "guest_Bader_charge_e": 1.67, "guest_Hirshfeld_moment_muB": 0.0}, "rev-vdW-DF2": {"guest_Hirshfeld_moment_muB": 0.0}, "RPBE+D4": {"guest_Hirshfeld_moment_muB": 0.0}}], "at_the_interface": [{"form": "in place of Ir, 0.8 Å from the plane (the roomiest site)", "such_places_per_nm2": 3.63, "r²SCAN+rVV10": {"site_without_the_guest": {"neighbours": "9 Ir at a mean 2.70 Å and 9 C at a mean 3.96 Å", "Voronoi_volume_A3": 17.5}, "guest_off_that_site_A": 0.93, "guest_to_neighbours_A": {"Ir": [2.93, 2.93, 2.94, 2.94, 2.95, 2.95, 3.41, 3.42, 3.43], "C": [2.95, 2.96, 2.99, 3.02, 3.05, 3.06]}, "guest_Voronoi_volume_A3": 20.1, "largest_move_of_the_host_A": 0.26, "guest_Bader_charge_e": 1.93, "guest_Hirshfeld_moment_muB": 0.0, "segregation_energy_eV": -5.03}, "rev-vdW-DF2": {"guest_Hirshfeld_moment_muB": 0.0}, "RPBE+D4": {"guest_Hirshfeld_moment_muB": 0.0}}, {"form": "in place of Ir, 0.8 Å from the plane", "such_places_per_nm2": 3.63, "r²SCAN+rVV10": {"site_without_the_guest": {"neighbours": "9 Ir at a mean 2.70 Å and 9 C at a mean 3.95 Å", "Voronoi_volume_A3": 17.4}, "guest_off_that_site_A": 0.92, "guest_to_neighbours_A": {"C": [2.85, 2.9, 3.01, 3.1, 3.2, 3.25, 3.53], "Ir": [2.91, 2.93, 2.94, 2.94, 2.95, 2.97, 3.41, 3.41, 3.43]}, "guest_Voronoi_volume_A3": 20.3, "largest_move_of_the_host_A": 0.27, "guest_Bader_charge_e": 1.93, "guest_Hirshfeld_moment_muB": 0.0, "segregation_energy_eV": -4.95}}, {"form": "in place of Ir, 0.8 Å from the plane", "such_places_per_nm2": 1.21, "r²SCAN+rVV10": {"site_without_the_guest": {"neighbours": "9 Ir at a mean 2.70 Å and 10 C at a mean 4.00 Å", "Voronoi_volume_A3": 17.4}, "guest_off_that_site_A": 0.91, "guest_to_neighbours_A": {"C": [2.76, 3.01, 3.06, 3.08], "Ir": [2.93, 2.93, 2.93, 2.94, 2.94, 2.94, 3.41, 3.41, 3.42]}, "guest_Voronoi_volume_A3": 20.7, "largest_move_of_the_host_A": 0.24, "guest_Bader_charge_e": 1.93, "guest_Hirshfeld_moment_muB": 0.0, "segregation_energy_eV": -4.84}}, {"form": "near a site of Ir, whose atom it has pushed into a hole, 0.8 Å from the plane", "such_places_per_nm2": 3.63, "r²SCAN+rVV10": {"site_without_the_guest": {"neighbours": "9 Ir at a mean 2.70 Å and 9 C at a mean 3.95 Å", "Voronoi_volume_A3": 17.4}, "guest_off_that_site_A": 0.96, "guest_to_neighbours_A": {"C": [2.82, 2.87, 3.22, 3.25, 3.29, 3.42], "Ir": [2.93, 2.95, 2.95, 2.96, 2.96, 2.98, 3.29, 3.46, 3.48, 3.5]}, "guest_Voronoi_volume_A3": 20.9, "largest_move_of_the_host_but_for_the_pushed_atom_A": 0.4, "guest_Bader_charge_e": 1.96, "guest_Hirshfeld_moment_muB": 0.0, "segregation_energy_eV": -3.88}}, {"form": "in place of Ir, 3.9 Å from the plane (the tightest site)", "such_places_per_nm2": 3.63, "r²SCAN+rVV10": {"site_without_the_guest": {"neighbours": "12 Ir at a mean 2.70 Å", "Voronoi_volume_A3": 13.9}, "guest_to_neighbours_A": {"Ir": [2.75, 2.75, 2.75, 2.8, 2.8, 2.8, 2.8, 2.8, 2.8, 2.95, 2.95, 2.95]}, "guest_Voronoi_volume_A3": 15.8, "largest_move_of_the_host_A": 0.29, "guest_Bader_charge_e": 1.72, "guest_Hirshfeld_moment_muB": 0.0, "segregation_energy_eV": -0.98}}], "lowest_form": {"segregation_energy_eV": {"r²SCAN+rVV10": -5.03, "rev-vdW-DF2": -4.53, "RPBE+D4": -4.58}, "agreement": "The methods agree on the sign. In r²SCAN+rVV10, rev-vdW-DF2 and RPBE+D4 the interface binds the guest. They span 0.50 eV, or 10% of the largest."}, "cohesion": {"method": "The cell is parted between its two materials by 13 Å of vacuum, with a dipole correction, and relaxed. The change in the work of separation is the guest's energy on the faces less that in its lowest form at the interface (Rice and Wang's measure), so a positive one strengthens it and a negative one embrittles it. This is ideal brittle parting, with no plasticity, and it matters only as far as the guest gathers there. r²SCAN+rVV10 relaxed 3 of the potential's forms on the faces. The two materials stay joined at the cell's second interface.", "lab_check": "This sort missed its lab check, of the sign of a guest's effect on adhesion. With the guest in the lowest form that counted on either face, r²SCAN (in some cases r²SCAN+rVV10) had the right sign in 12 of 13 cases where it lowers a measured adhesion, and in 6 of 11 where it raises one (3 of 11 before we found values on oxides' faces unsound, and stopped counting them). With the guest kept on the wire's face those were 9 of 13 and 9 of 11. Most of the measurements are loose, and a bare face can be far more reactive than a real one.", "with_the_guest_on_the_face_of_the_wire": {"form": "in place of Ir, 0.9 Å beyond the outermost plane of the face of Ir", "r²SCAN+rVV10": {"site_without_the_guest": {"neighbours": "9 Ir at a mean 2.70 Å"}, "guest_off_that_site_A": 0.9, "guest_to_neighbours_A": {"Ir": [2.91, 2.92, 2.92, 2.93, 2.93, 2.93, 3.39, 3.39, 3.39]}, "largest_move_of_the_host_A": 0.13, "guest_Bader_charge_e": 1.87, "guest_Hirshfeld_moment_muB": 0.0, "change_in_work_function_eV": -1.1, "segregation_energy_eV": -4.7}, "rev-vdW-DF2": {"guest_Hirshfeld_moment_muB": 0.0}, "RPBE+D4": {"guest_Hirshfeld_moment_muB": 0.0}, "change_in_work_of_separation_eV_per_guest": {"r²SCAN+rVV10": 0.33, "rev-vdW-DF2": 0.38, "RPBE+D4": -0.01}, "at_this_coverage": {"r²SCAN+rVV10": {"J_m2": 0.06, "percent_of_the_clean_work": 11.0}}, "agreement": "In r²SCAN+rVV10 and rev-vdW-DF2 it raises the work of separation of the interface. In RPBE+D4 the value is within 0.05 eV of zero. They span 0.39 eV, or 103% of the largest."}, "with_the_guest_on_the_face_of_the_other_material": {"form": "added, 2.2 Å beyond the outermost plane of the face of C", "r²SCAN+rVV10": {"guest_to_neighbours_A": {"C": [2.65, 2.66, 2.66, 2.66, 2.66, 2.66]}, "largest_move_of_the_host_A": 0.13, "guest_Bader_charge_e": 1.03, "guest_Hirshfeld_moment_muB": 2.02, "change_in_work_function_eV": -2.17, "segregation_energy_eV": 3.33}, "rev-vdW-DF2": {"guest_Hirshfeld_moment_muB": 0.03}, "RPBE+D4": {"guest_Hirshfeld_moment_muB": 0.16}, "change_in_work_of_separation_eV_per_guest": {"r²SCAN+rVV10": 8.36, "rev-vdW-DF2": 8.06, "RPBE+D4": 8.3}, "at_this_coverage": {"r²SCAN+rVV10": {"J_m2": 1.62, "percent_of_the_clean_work": 279.1}}, "agreement": "The methods agree on the sign. In r²SCAN+rVV10, rev-vdW-DF2 and RPBE+D4 it raises the work of this parting, which isn't the easiest. They span 0.30 eV, or 4% of the largest."}}, "structure": {"about": "The lowest form at the interface, relaxed in r²SCAN+rVV10, in Å, from the guest outwards. The interface is normal to z.", "cell": [[9.488, 2.348, 0.0], [-6.777, 7.043, 0.0], [0.0, 0.0, 21.22]], "atoms": "Th 0.00 0.00 0.00; Ir 2.78 -0.04 -0.94; Ir -1.37 2.42 -0.94; Ir 1.37 2.42 -0.94; Ir -1.42 -2.40 -0.94; Ir 1.41 -2.41 -0.94; Ir -2.80 -0.03 -0.94; C -0.89 -0.93 2.66; C -1.23 0.45 2.66; C 0.47 -1.32 2.64; C -0.21 1.43 2.65; C 1.49 -0.34 2.64; C 1.15 1.04 2.64; Ir 1.33 0.76 -3.05; Ir -1.35 0.76 -3.05; Ir -0.01 -1.56 -3.05; C -1.91 -1.91 2.61; C -2.59 0.84 2.61; C 0.81 -2.69 2.59; C -0.55 2.80 2.61; C 2.85 -0.73 2.59; C 2.17 2.02 2.59; Ir -0.01 3.09 -3.10; Ir 2.68 -1.56 -3.10; Ir -2.69 -1.56 -3.10; C -3.26 -1.51 2.59; C -3.60 -0.14 2.59; C -1.56 -3.27 2.59; C -2.92 2.21 2.59; C -0.21 -3.66 2.58; C -1.90 3.19 2.59; C 2.17 -3.08 2.57; C 0.47 3.77 2.59; C 3.18 -2.10 2.58; C 1.83 3.38 2.58; C 3.86 0.25 2.58; C 3.52 1.62 2.58; Ir -4.06 2.31 -0.94; Ir 4.05 -2.34 -0.93; Ir 2.71 3.12 -3.13; Ir 4.06 0.79 -3.13; Ir -2.73 3.12 -3.13; Ir -4.08 0.78 -3.12; Ir 1.34 -3.93 -3.12; Ir -1.35 -3.93 -3.12; Ir 5.43 -0.01 -0.93; Ir -0.01 1.55 -5.29; Ir 1.34 -0.79 -5.29; Ir -1.36 -0.79 -5.29; Ir -5.46 -0.01 -0.94; C -4.95 0.25 2.56; C -4.27 2.60 2.56; C 4.54 -2.49 2.57; C 5.21 -0.14 2.57; C 0.32 0.18 5.88; C -0.69 -0.80 5.87; C -5.29 1.62 2.55; C -0.02 1.55 5.89; C 1.68 -0.21 5.87; Ir 2.71 1.56 -5.32; Ir -2.73 1.56 -5.32; Ir -0.01 -3.15 -5.31; C -2.05 -0.40 5.88; C -0.35 -2.17 5.85; C 5.55 -1.51 2.57; C -1.37 1.94 5.88; C 2.02 -1.58 5.85; C -2.39 0.97 5.87; Ir 5.41 -1.58 -3.11; C 1.00 -2.56 5.84; C 1.00 2.53 5.88; C 2.69 0.77 5.88; C 2.36 2.14 5.87; Ir 1.34 3.89 -5.31; Ir 4.05 -0.79 -5.30; Ir -1.37 3.90 -5.30; Ir 2.70 -3.13 -5.31; Ir -4.07 -0.79 -5.31; Ir -2.72 -3.14 -5.30; C -3.07 -1.38 5.87; C -1.37 -3.14 5.86; C -1.71 3.31 5.87; C 3.37 -1.97 5.86; C -2.73 -2.75 5.88; C -3.74 1.36 5.85; C 0.66 3.90 5.87; C 4.05 0.38 5.87; C 1.34 -3.93 5.83; Ir 6.76 -2.37 -0.93; Ir -6.77 2.37 -0.94; C -6.65 2.01 2.56; C 4.39 -0.99 5.88; C -4.42 -0.99 5.88; C -1.03 -4.51 5.85; Ir -0.01 -0.01 -7.52; C -4.76 0.38 5.86; C 6.91 -1.90 2.57; C -4.08 2.73 5.84; C 3.71 -3.34 5.85; Ir -5.43 1.55 -5.31; Ir 1.34 2.34 -7.52; Ir 2.70 -0.01 -7.53; Ir -1.36 2.34 -7.53; Ir 1.34 -2.35 -7.53; Ir -2.72 -0.01 -7.53; Ir -1.37 -2.35 -7.53; C 5.74 -1.38 5.87; C -6.12 0.77 5.85; Ir -4.07 2.33 -7.52; Ir 4.05 -2.36 -7.53; C 6.08 -2.75 5.88; C -6.45 2.14 5.84; Ir 5.41 -0.01 -7.53; Ir -5.44 -0.02 -7.52; Ir -0.02 1.55 9.33; Ir 1.34 -0.80 9.33; Ir -1.37 -0.79 9.33; Ir 2.69 1.55 9.33; Ir -2.73 1.55 9.33; Ir -0.01 -3.14 9.33; Ir 1.34 0.77 -9.73; Ir -1.37 0.77 -9.73; Ir -0.01 -1.57 -9.73; Ir 1.34 3.90 9.33; Ir 4.05 -0.80 9.33; Ir -1.37 3.90 9.33; Ir 2.70 -3.15 9.33; Ir -2.73 -3.14 9.33; Ir -0.01 3.12 -9.73; Ir -4.08 -0.80 9.33; Ir 2.70 -1.58 -9.73; Ir -2.72 -1.58 -9.73; Ir 6.76 -2.36 -7.53; Ir -6.79 2.34 -7.52; Ir 2.69 3.12 -9.72; Ir 4.05 0.77 -9.73; Ir 1.34 -3.92 -9.72; Ir -4.08 0.77 -9.72; Ir -2.72 3.12 -9.73; Ir -1.37 -3.92 -9.73; Ir -5.44 1.55 9.33; Ir 5.41 -1.58 -9.73"}, "notes_on_the_results": {"doubts": ["In RPBE+D4, at the interface, the program questioned a state or an energy (dispersion_reference_change)."]}, "run_times": ["r²SCAN+rVV10 stresses of the perfect crystal, for its lattice, in the DFT code (1 atoms): 8 s on 16 vCPUs (AMD EPYC).", "relaxations with the learned potential PET-MAD, which propose the guest's sites, 3 runs (108 to 142 atoms): 114 to 436 s each on 16 vCPUs (AMD EPYC).", "r²SCAN+rVV10 relaxation, 15 runs (108 to 143 atoms): 337 to 6,304 s each on 8 vCPUs (AMD EPYC, Intel Xeon).", "r²SCAN+rVV10 single point, with a search for lower electronic states, in the DFT code, 9 runs (108 to 143 atoms): 497 to 1,230 s each on 16 vCPUs (AMD EPYC, Intel Xeon).", "rev-vdW-DF2 stresses of the perfect crystal, for its lattice, in the DFT code (1 atoms): 9 s on 16 vCPUs (AMD EPYC).", "rev-vdW-DF2 single point, with a search for lower electronic states, in the DFT code, 2 runs (108 to 142 atoms): 306 to 498 s each on 16 vCPUs (AMD EPYC, Intel Xeon).", "rev-vdW-DF2 single point, with a search for lower electronic states, in the DFT code, 3 runs (108 to 142 atoms): 17 to 24 s each on one H200.", "RPBE+D4 stresses of the perfect crystal, for its lattice, in the DFT code (1 atoms): 8 s on 16 vCPUs (AMD EPYC).", "RPBE+D4 single point, with a search for lower electronic states, in the DFT code, 2 runs (108 to 142 atoms): 297 to 477 s each on 16 vCPUs (Intel Xeon).", "RPBE+D4 single point, with a search for lower electronic states, in the DFT code, 3 runs (108 to 142 atoms): 20 to 22 s each on one H200.", "r²SCAN+rVV10 relaxation (142 atoms): 42 s on one H200.", "r²SCAN+rVV10 relaxation, 4 runs (142 to 143 atoms): 978 to 3,529 s each on 16 vCPUs (AMD EPYC, Intel Xeon).", "r²SCAN+rVV10 single point, with a search for lower electronic states, in the DFT code (142 atoms): 64 s on one H200.", "r²SCAN+rVV10 single point, with a search for lower electronic states, in the DFT code, in which at least one calculation stopped for want of memory (143 atoms): 3,545 s on 16 vCPUs (Intel Xeon).", "r²SCAN+rVV10 single point, with a search for lower electronic states, in the DFT code (143 atoms): 3,321 s on 32 vCPUs (Intel Xeon).", "r²SCAN+rVV10 relaxation, in which at least one calculation stopped for want of memory: 1,011 s on 16 vCPUs (Intel Xeon).", "r²SCAN+rVV10 relaxation (143 atoms): 47 s on one H100.", "r²SCAN+rVV10 single point, with a search for lower electronic states, in the DFT code (143 atoms): 141 s on one H100.", "rev-vdW-DF2 single point, with a search for lower electronic states, in the DFT code, 2 runs (142 to 143 atoms): 29 to 85 s each on one H100.", "RPBE+D4 single point, with a search for lower electronic states, in the DFT code, 2 runs (142 to 143 atoms): 29 to 88 s each on one H100."]}